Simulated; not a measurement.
{"material": "amorphous SiO₂/largely crystalline HfO₂ with an oxide layer of 75% Rb and 25% Ta", "family": "dipole layers between amorphous silica and largely crystalline hafnia", "design": {"dopant": "Ta", "codopant": "Rb", "share": 75}, "added_cations_1e14_per_cm2": {"Rb": 5.44, "Ta": 1.81}, "method": "Learned potentials made this structure. NEP89 quenched the two films, and PET-MAD relaxed them, and then, with every mass set to 25 u, melted the middle of the stack at 5000 K, held it at 3200 K for 4.5 ps, cooled it to 1400 K in 9 ps and then to 100 K, and relaxed it. r²SCAN at 500 eV (PAW, Γ point, dipole correction) then relaxed it for up to 12 steps, towards 0.12 eV/Å. Atoms tagged 0 stayed where the potentials put them, and those tagged 2 moved as one body. The undoped stacks' and crystalline oxides' values were calculated beforehand in the DFT code, with the same PAW files. A threshold shift is the vacuum step of a blank, which is the same stack with a layer of HfO₂, less this stack's.", "check_against_measurements": "This method missed its check: for six elements, differences between mean shifts were 0.32 V off, where 0.25 was allowed and predicting no change gives 0.44. That supports a large change's direction, and not its size. The other quantities are unchecked. No measured shift was compared for Rb.", "limits": "There is no silicon channel, gate metal or fixed charge, and the layer was put at the interface by hand. The potentials have no explicit long-range electrostatics. PET-MAD's energies favour large dipoles more than r²SCAN's do, so it probably exaggerates differences between layers. The slab's free faces can set its gap. The melt's height is fixed by an assumed volume for each oxide, which the added thickness mostly repeats.", "note": "This is one small glass. Its step scatters from glass to glass by 0.6 to 1.2 V, depending on the layer, so only the mean of many is a prediction. A state's shares are as the DFT code divides it among the atoms, and another division would give other shares.", "zero_of_the_shifts": "The blank only adds HfO₂ to HfO₂, which should shift nothing, yet its vacuum step lies 0.26 ± 0.05 V from that of the stack with no layer, for an unknown cause. So the zero of these shifts is unsure by about that much, and those from the blank were mostly more negative than the measured ones.", "threshold_shift_of_all_cells_V": {"mean": -1.514, "standard_error": 0.102, "cells": 122, "mean_from_the_stack_with_no_layer": -1.242}, "r2SCAN": {"vacuum_step_hafnia_less_silica_eV": -1.929, "slab_gap_eV": 3.636, "highest_filled_state_shares": {"O": 0.93, "Si": 0.0, "Hf": 0.05, "Rb": 0.02, "Ta": 0.01}, "lowest_empty_state_shares": {"O": 0.41, "Si": 0.0, "Hf": 0.59, "Rb": 0.0, "Ta": 0.0}, "threshold_shift_V": 0.578, "largest_force_left_eV_per_angstrom": 0.073, "dopants": {"Rb": {"effective_coordination_number": 5.26, "oxygen_bond_angstrom": 2.898, "share_of_its_oxygens_on_Si": 0.44, "share_of_its_oxygens_on_Hf": 0.48}, "Ta": {"effective_coordination_number": 4.46, "oxygen_bond_angstrom": 1.918, "share_of_its_oxygens_on_Si": 0.0, "share_of_its_oxygens_on_Hf": 0.82}}, "Si_O_Si_bridges": 49, "oxygens_on_one_Si": 0, "O_O_bonds": 0}, "structure_from_the_learned_potentials": {"cell_angstrom": [10.5, 10.5, 29.0], "elements": "O O O O Si O O Si O Si O Si O O O O O Si Si O O Si Si Si O Si O O O Si O O O Si Si O O O Si O Si O O Si O Si O O Si O O O O O Si O O O O O O Si O Si Si O O O Si O O Si O O Hf O O O O O Hf O Hf Hf O O O Hf Hf O Hf Hf O O Hf Hf O O O O O O O O O Hf O O Hf Hf O O O O O O O Hf O O O Hf Hf Hf O Hf Hf O O O Hf O O O Hf O O O Hf O Hf O Hf O O Rb O Rb Rb O Ta O O Rb Rb Rb O O O Ta", "tags": "1110101011001110101010100111111101010000011100000000000110011100111100011122121222121121222221111111221212212122121121211121112222122112211121221111111111111111", "positions_angstrom": [[2.42, 5.869, 11.222], [7.654, 8.357, 9.39], [0.497, 0.564, 11.685], [5.884, 2.443, 5.331], [0.66, 2.328, 11.11], [0.564, 1.267, 5.246], [7.15, 1.972, 11.767], [8.22, 1.629, 8.131], [8.68, 6.056, 9.313], [3.692, 5.342, 10.334], [4.979, 0.571, 7.096], [3.121, 4.092, 7.514], [6.617, 9.791, 11.621], [0.505, 9.18, 9.651], [9.446, 8.875, 11.824], [8.508, 2.124, 5.091], [8.694, 10.4, 10.275], [9.2, 8.319, 5.708], [1.368, 8.069, 8.851], [8.0, 7.351, 5.102], [5.772, 0.952, 9.671], [5.835, 0.018, 8.349], [7.956, 8.905, 10.928], [1.862, 1.843, 8.608], [3.276, 1.653, 5.462], [4.309, 7.783, 8.913], [8.425, 2.41, 9.544], [3.229, 4.96, 8.851], [7.902, 4.497, 11.26], [0.904, 5.559, 10.587], [0.835, 3.966, 10.42], [0.896, 6.558, 9.269], [7.012, 6.582, 7.379], [8.564, 5.974, 10.943], [3.934, 6.487, 6.001], [2.876, 8.321, 9.422], [9.583, 1.3, 7.328], [5.411, 6.386, 5.306], [4.66, 1.943, 6.281], [0.157, 7.94, 5.059], [6.974, 6.236, 5.778], [2.161, 2.408, 11.901], [3.189, 1.929, 9.576], [8.292, 2.918, 11.056], [1.915, 0.639, 7.517], [9.534, 1.0, 5.724], [1.792, 3.168, 7.646], [2.84, 7.321, 5.142], [8.152, 7.243, 8.339], [7.395, 0.229, 7.943], [2.162, 9.77, 5.256], [4.149, 7.168, 7.442], [7.429, 4.682, 5.46], [3.195, 5.057, 6.226], [1.643, 8.293, 5.639], [4.618, 1.37, 11.82], [4.715, 6.622, 10.066], [9.048, 9.944, 5.457], [7.467, 2.858, 7.373], [7.683, 7.21, 11.566], [4.244, 3.957, 11.037], [6.098, 0.838, 11.242], [4.41, 3.12, 7.37], [1.981, 0.748, 5.871], [3.576, 2.435, 11.081], [0.613, 1.682, 9.583], [5.288, 9.055, 8.768], [10.116, 6.004, 11.502], [7.337, 3.072, 5.765], [9.196, 7.953, 7.311], [1.437, 8.235, 7.236], [10.177, 9.993, 10.797], [1.745, 0.441, 18.955], [0.518, 8.388, 20.349], [2.242, 0.536, 23.513], [0.489, 6.934, 23.937], [0.36, 5.583, 16.049], [2.245, 9.782, 21.929], [7.575, 3.034, 20.297], [5.742, 9.79, 21.925], [9.241, 0.537, 23.511], [5.742, 7.263, 22.126], [8.81, 0.754, 20.002], [5.742, 0.54, 23.51], [5.311, 1.704, 17.597], [9.853, 2.129, 19.069], [5.742, 2.013, 22.12], [9.387, 7.797, 19.064], [7.493, 8.376, 22.409], [7.492, 4.494, 23.882], [5.742, 5.789, 23.514], [0.493, 3.122, 22.411], [3.993, 4.493, 23.886], [3.781, 2.65, 20.036], [4.615, 7.763, 16.829], [7.195, 5.799, 17.591], [2.499, 7.073, 18.991], [7.85, 5.841, 19.682], [5.636, 7.208, 18.68], [2.129, 4.579, 18.352], [0.492, 4.492, 23.882], [9.242, 7.258, 22.116], [1.802, 2.283, 17.136], [7.495, 6.936, 23.936], [7.519, 8.375, 20.318], [7.493, 3.126, 22.408], [2.242, 7.255, 22.123], [8.484, 4.275, 17.655], [3.991, 8.374, 22.413], [9.203, 4.205, 19.519], [7.492, 9.744, 23.884], [0.49, 9.742, 23.88], [0.002, 5.919, 19.216], [2.242, 2.005, 22.121], [4.96, 8.985, 15.306], [4.077, 8.854, 20.294], [3.99, 6.935, 23.941], [5.678, 2.483, 19.326], [9.243, 2.008, 22.122], [3.632, 0.874, 15.56], [3.898, 5.725, 20.579], [1.973, 5.509, 20.107], [3.991, 3.126, 22.411], [5.736, 5.856, 20.185], [5.753, 4.439, 18.743], [1.816, 2.446, 19.068], [2.242, 5.786, 23.515], [5.741, 4.541, 21.927], [3.991, 1.685, 23.937], [3.993, 9.743, 23.886], [5.934, 9.274, 19.584], [7.491, 1.687, 23.935], [9.24, 9.786, 21.926], [6.65, 0.909, 15.156], [2.045, 0.321, 16.695], [9.243, 4.535, 21.925], [0.492, 1.683, 23.94], [0.696, 3.66, 20.342], [2.23, 9.01, 19.439], [3.148, 9.246, 17.542], [9.242, 5.788, 23.508], [5.844, 6.247, 16.167], [0.493, 8.371, 22.408], [2.244, 4.534, 21.93], [0.762, 10.432, 15.384], [3.973, 3.866, 16.121], [9.702, 2.678, 11.855], [9.748, 7.943, 15.015], [5.471, 7.114, 13.184], [6.782, 0.662, 19.717], [1.391, 6.33, 17.316], [5.872, 9.514, 17.619], [8.37, 7.322, 17.417], [2.65, 10.171, 13.197], [8.921, 0.557, 13.718], [10.042, 3.054, 15.8], [0.51, 8.001, 17.646], [9.222, 9.816, 18.865], [2.966, 6.697, 16.311], [5.34, 0.27, 16.163]]}, "structure_after_r2SCAN": {"cell_angstrom": [10.5, 10.5, 29.0], "elements": "O O O O Si O O Si O Si O Si O O O O O Si Si O O Si Si Si O Si O O O Si O O O Si Si O O O Si O Si O O Si O Si O O Si O O O O O Si O O O O O O Si O Si Si O O O Si O O Si O O Hf O O O O O Hf O Hf Hf O O O Hf Hf O Hf Hf O O Hf Hf O O O O O O O O O Hf O O Hf Hf O O O O O O O Hf O O O Hf Hf Hf O Hf Hf O O O Hf O O O Hf O O O Hf O Hf O Hf O O Rb O Rb Rb O Ta O O Rb Rb Rb O O O Ta", "tags": "1110101011001110101010100111111101010000011100000000000110011100111100011122121222121121222221111111221212212122121121211121112222122112211121221111111111111111", "positions_angstrom": [[2.425, 5.861, 11.224], [7.639, 8.354, 9.381], [0.489, 0.568, 11.654], [5.884, 2.443, 5.331], [0.656, 2.319, 11.111], [0.564, 1.267, 5.246], [7.142, 1.986, 11.754], [8.22, 1.629, 8.131], [8.698, 6.061, 9.309], [3.692, 5.329, 10.327], [4.979, 0.571, 7.096], [3.121, 4.092, 7.514], [6.63, 9.794, 11.603], [0.515, 9.193, 9.623], [9.461, 8.868, 11.772], [8.508, 2.124, 5.091], [8.693, 10.405, 10.245], [9.2, 8.319, 5.708], [1.376, 8.068, 8.847], [8.0, 7.351, 5.102], [5.77, 0.95, 9.672], [5.835, 0.018, 8.349], [7.959, 8.912, 10.905], [1.862, 1.843, 8.608], [3.276, 1.653, 5.462], [4.315, 7.778, 8.912], [8.433, 2.421, 9.539], [3.215, 4.952, 8.855], [7.923, 4.504, 11.265], [0.91, 5.555, 10.584], [0.823, 3.965, 10.43], [0.904, 6.56, 9.272], [7.012, 6.582, 7.379], [8.581, 5.977, 10.937], [3.934, 6.487, 6.001], [2.883, 8.314, 9.433], [9.583, 1.3, 7.328], [5.411, 6.386, 5.306], [4.66, 1.943, 6.281], [0.157, 7.94, 5.059], [6.974, 6.236, 5.778], [2.157, 2.409, 11.9], [3.187, 1.921, 9.577], [8.296, 2.918, 11.052], [1.915, 0.639, 7.517], [9.534, 1.0, 5.724], [1.792, 3.168, 7.646], [2.84, 7.321, 5.142], [8.152, 7.243, 8.339], [7.395, 0.229, 7.943], [2.162, 9.77, 5.256], [4.149, 7.168, 7.442], [7.429, 4.682, 5.46], [3.195, 5.057, 6.226], [1.643, 8.293, 5.639], [4.611, 1.362, 11.818], [4.719, 6.608, 10.057], [9.048, 9.944, 5.457], [7.467, 2.858, 7.373], [7.702, 7.212, 11.557], [4.24, 3.949, 11.044], [6.094, 0.841, 11.246], [4.41, 3.12, 7.37], [1.981, 0.748, 5.871], [3.57, 2.423, 11.081], [0.609, 1.694, 9.574], [5.285, 9.055, 8.768], [10.13, 6.015, 11.508], [7.337, 3.072, 5.765], [9.196, 7.953, 7.311], [1.437, 8.235, 7.236], [10.176, 10.002, 10.758], [1.669, 0.365, 18.668], [0.45, 8.264, 19.99], [2.182, 0.434, 23.157], [0.43, 6.833, 23.581], [0.304, 5.409, 15.683], [2.186, 9.681, 21.573], [7.509, 2.941, 19.944], [5.683, 9.688, 21.569], [9.182, 0.435, 23.155], [5.683, 7.161, 21.77], [8.746, 0.638, 19.639], [5.682, 0.438, 23.153], [5.163, 1.606, 17.269], [9.793, 2.034, 18.744], [5.682, 1.911, 21.763], [9.309, 7.69, 18.669], [7.434, 8.275, 22.053], [7.433, 4.393, 23.526], [5.682, 5.688, 23.158], [0.434, 3.02, 22.055], [3.934, 4.392, 23.53], [3.732, 2.567, 19.728], [4.465, 7.649, 16.538], [7.079, 5.705, 17.231], [2.408, 7.002, 18.615], [7.787, 5.756, 19.327], [5.568, 7.106, 18.344], [2.098, 4.478, 18.017], [0.433, 4.39, 23.526], [9.183, 7.156, 21.76], [1.607, 2.18, 16.794], [7.436, 6.835, 23.58], [7.47, 8.292, 19.96], [7.434, 3.025, 22.052], [2.183, 7.154, 21.767], [8.377, 4.173, 17.304], [3.932, 8.273, 22.057], [9.116, 4.11, 19.152], [7.433, 9.643, 23.528], [0.431, 9.64, 23.524], [-0.066, 5.81, 18.804], [2.183, 1.904, 21.765], [4.772, 8.861, 15.002], [4.022, 8.763, 19.949], [3.931, 6.833, 23.585], [5.597, 2.386, 18.974], [9.184, 1.907, 21.765], [3.453, 0.762, 15.247], [3.831, 5.708, 20.267], [1.929, 5.434, 19.753], [3.932, 3.024, 22.055], [5.672, 5.75, 19.84], [5.674, 4.341, 18.412], [1.705, 2.37, 18.716], [2.182, 5.684, 23.158], [5.682, 4.439, 21.571], [3.932, 1.584, 23.581], [3.934, 9.642, 23.53], [5.878, 9.182, 19.236], [7.432, 1.585, 23.578], [9.18, 9.684, 21.57], [6.431, 0.797, 14.783], [1.876, 0.211, 16.386], [9.184, 4.433, 21.569], [0.433, 1.582, 23.584], [0.621, 3.589, 19.995], [2.176, 8.942, 19.139], [3.022, 9.17, 17.229], [9.182, 5.686, 23.152], [5.699, 6.141, 15.842], [0.434, 8.27, 22.052], [2.185, 4.432, 21.574], [0.624, 10.25, 15.089], [3.746, 3.724, 15.611], [9.699, 2.668, 11.86], [9.747, 7.718, 14.535], [5.434, 6.961, 13.046], [6.719, 0.569, 19.346], [1.274, 6.2, 16.967], [5.743, 9.419, 17.285], [8.249, 7.226, 17.046], [2.647, 9.916, 12.941], [8.821, 0.406, 13.656], [9.884, 2.977, 15.365], [0.371, 7.857, 17.235], [9.166, 9.722, 18.488], [2.843, 6.599, 15.96], [5.164, 0.158, 15.837]]}, "run_times": ["melt and quench of 2 cells with the learned potential PET-MAD, 64 runs (160 atoms): 2,483 to 6,581 s each on 4 vCPUs (AMD EPYC, Intel Xeon).", "r²SCAN relaxation, 122 runs (160 atoms): 119 to 1,539 s each on 16 vCPUs (AMD EPYC, Intel Xeon).", "HSE06 single point, 3 runs (160 atoms): 380 to 467 s each on 16 vCPUs (AMD EPYC)."]}